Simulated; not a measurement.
{"formula": "Li2MgCdAs2", "space_group": "P-4m2", "property": "refractive index and optical absorption", "method": {"name": "r²SCAN by independent particles, moved to HSE06's gap, without excitons, local fields, phonons or spin–orbit coupling", "program": "dft", "known_error": "In our tests on 54 crystals with direct gaps over 1.2 eV, it missed the refractive index measured below the gap by 3% on average, while Abbe numbers were about a quarter too high, and absorption near the edge was often only half the measured."}, "notes": ["The onsets share the error of HSE06's gap. In our tests on 150 semiconductors to which it gave 1 to 4 eV, HSE06 missed the measured gap by 0.3 eV on average, and was up to about 1 eV too narrow in ionic ones.", "The remaining notes are on the crystal's structure and ground state.", "The gap in r²SCAN is typically 20 to 30% too narrow, by our tests."], "caution": "Some of these results are doubtful; see the notes after them.", "structure": {"cell": {"a": 4.401, "c": 6.208}, "sites": [["Li", "1a", 0, 0, 0], ["Li", "1c", 0.5, 0.5, 0.5], ["Mg", "1b", 0.5, 0.5, 0], ["Cd", "1d", 0, 0, 0.5], ["As", "2g", 0, 0.5, 0.2416]], "relaxed_in": "r²SCAN", "starting_structure": "a calculated one, made by putting other elements into a structure from the Materials Project or the Crystallography Open Database and relaxing it with the learned potential PET-OMat"}, "values": {"refractive_index_at_long_wavelengths": 2.89, "electronic_permittivity": 8.34, "refractive_index_at_589_nm": 3.3, "refractive_index_at_589_nm_by_polarisation": {"across c": 3.28, "along c": 3.32}, "birefringence_at_long_wavelengths": 0.002, "birefringence_at_589_nm": 0.037, "abbe_number": null, "onset_of_direct_absorption_at_1_per_μm_eV": 1.62, "onset_above_band_gap_eV": 0.06, "onset_of_direct_absorption_at_10_per_μm_eV": 2.65, "direct_absorption_at_589_nm_per_μm": 4.7, "efficiency_of_an_ideal_solar_cell_0.5_μm_thick_by_direct_absorption_percent": 28.5}, "ground_state": {"method": "r²SCAN", "program": "dft", "energy_above_hull_meV_per_atom": 2, "magnetic_order": "none"}, "notes_on_the_results": {"notes": ["Every transition is moved up by 0.22 eV, which makes the least direct gap 1.56 eV, as in HSE06. That is also its band gap.", "The transition across r²SCAN's least direct gap, at Γ, is allowed: its Kane energy 2|p|²/m is 7.38 eV, as a mean over polarisations (11 across c and 0.00 along c). That is summed over the 2 transitions within about 0.03 eV of the lowest. Another strong transition lies only 0.14 eV higher, and isn't counted.", "Some polarisation reaches 1 per μm at 1.59 eV, and at 1.72 eV all of them do, a spread of 0.13 eV. By axis, it is first reached at 1.59 eV across c and 1.72 eV along c.", "Up to 9 eV, the mean ε₂, smoothed by 0.1 eV, has peaks of 19 at 4.4 eV, 18 at 4.8 eV and 14 at 5.5 eV.", "Light of 589 nm lies above the direct gap, so the index there is the real part of a complex one, which we haven't tested and which can change fast with the wavelength. The mean index rises by 0.2020 from 656 to 486 nm, for an Abbe number of 11.4, which doesn't count, since the crystal absorbs at or near those wavelengths.", "Sunlight (AM1.5G) offers 27.1 mA/cm² above the band gap of 1.56 eV, of which a film 500 nm thick on a mirror, with no reflection at its front, absorbs 24.7. With only the radiative loss of a perfect absorber with that gap, a film's efficiency would be 28.5%.", "Spin–orbit coupling, which is left out, narrows the band gap by 0.09 eV, and may move the onsets by as much."]}, "run_times": {"this_property": ["HSE06 single point with band energies (6 atoms, 108 k-points, bands at 1 k-point): 7 s on 16 vCPUs (AMD EPYC).", "r²SCAN single point with independent-particle optics (6 atoms, 150 k-points, 75-point k-mesh for the optics, 57 bands, k·p interpolation between the k-points): 25 s on 4 vCPUs (AMD EPYC).", "r²SCAN single point with independent-particle optics (6 atoms, 150 k-points, 1 k-point for the optics, 10 empty bands): 12 s on 4 vCPUs (Intel Xeon).", "Together these used 4.3 vCPU-minutes."]}}